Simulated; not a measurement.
{"formula": "C2H3N", "space_group": "Cmc2_1", "property": "phonon spectrum", "method": {"name": "harmonic phonons by finite displacements in r²SCAN+rVV10", "program": "The DFT code for the forces and phonopy 4.13 for the interpolation, with our own scripts for the force constants and sums", "known_error": "In our tests of r²SCAN on insulators without moments, the highest optical frequency at Γ, without any longitudinal shift, was typically 1.3% from the measured one (91 crystals) and the entropy at 298 K 1.2% (62), with nine in ten within about 6 and 4%, but one soft polar mode was 30% too low."}, "notes": ["The force constants are from frozen waves at 8 distinct wavevectors, on a superlattice that is at least 10 Å across.", "The LO–TO splitting is from Born charges and ε∞ found by perturbation theory with r²SCAN.", "The optical frequencies at Γ are without the shift of the longitudinal modes.", "The sums over the modes are given whether or not the crystal survives to each temperature, and leave out anharmonicity and thermal expansion.", "The low modes, which move whole molecules or free atoms against one another, weren't tested against measurement.", "An instability between the calculated wavevectors could be missed, as could a weak one to a uniform strain.", "The Debye temperature is that of a Debye spectrum with the same mean frequency, and can lie far from the usual one, which rests on the sound waves.", "The dispersion's lines are in the reciprocal axes of the conventional cell, and run from Γ up to the wave that doubles the primitive cell. A point with * is interpolated, which is least sure for the lowest branches, and can make a real mode imaginary. At ζ = 0 the longitudinal modes have their shift for that direction.", "Wavevectors q are in the reciprocal axes of the conventional cell.", "The remaining notes are on the crystal's structure and ground state.", "In a crystal of molecules, the gap in r²SCAN+rVV10 was typically 35 to 45% narrower than by G₀W₀ in our tests."], "caution": "Some of these results are doubtful; see the notes after them.", "structure": {"cell": {"a": 5.805, "b": 5.113, "c": 7.587}, "sites": [["C", "4a", 0, 0.0627, 0], ["C", "4a", 0, 0.2761, 0.1241], ["H", "4a", 0, 0.1232, 0.5709], ["H", "8b", 0.1531, 0.0746, 0.9168], ["N", "4a", 0, 0.4468, 0.2239]], "relaxed_in": "r²SCAN+rVV10", "starting_structure": "a measured one from the Crystallography Open Database"}, "values": {"has_imaginary_modes": false, "highest_frequency_cm-1": 3108, "optical_frequencies_at_gamma_cm-1": [91, 103, 133, 141, 143, 160, 162, 265, 281, 413, 421, 426, 428, 942, 944, 1047, 1047, 1052, 1060, 1381, 1384, 1452, 1463, 1465, 1468, 2297, 2302, 3015, 3018, 3103, 3103, 3105, 3106], "highest_longitudinal_frequency_at_gamma_cm-1": 3107, "frequencies_at_zone_boundary_cm-1": {"q = (0, 0, 1/2)": [56, 56, 65, 65, 92, 92, 152, 152, 172, 172, 273, 273, 418, 418, 427, 427, 943, 943, 1047, 1047, 1056, 1056, 1382, 1382, 1460, 1460, 1465, 1465, 2301, 2301, 3017, 3017, 3104, 3104, 3106, 3106], "q = (1, 0, 0)": [75, 96, 102, 113, 114, 123, 144, 163, 164, 167, 250, 266, 409, 411, 417, 419, 945, 946, 1056, 1057, 1060, 1063, 1402, 1404, 1433, 1433, 1436, 1461, 2299, 2305, 3020, 3022, 3102, 3104, 3105, 3106], "q = (1/2, 1/2, 0)": [85, 90, 97, 98, 113, 129, 137, 144, 158, 163, 259, 274, 409, 418, 422, 426, 943, 944, 1050, 1051, 1056, 1066, 1392, 1394, 1433, 1451, 1459, 1467, 2303, 2303, 3019, 3020, 3103, 3104, 3106, 3108], "q = (1/2, 1/2, 1/2)": [91, 91, 99, 99, 115, 115, 143, 143, 161, 161, 266, 266, 414, 414, 424, 424, 943, 943, 1050, 1050, 1061, 1061, 1393, 1393, 1443, 1443, 1462, 1462, 2303, 2303, 3019, 3019, 3103, 3103, 3106, 3106], "q = (1, 0, 1/2)": [91, 91, 109, 109, 115, 115, 153, 153, 165, 165, 258, 258, 414, 414, 414, 414, 946, 946, 1059, 1059, 1060, 1060, 1402, 1402, 1434, 1434, 1447, 1447, 2302, 2302, 3021, 3021, 3104, 3104, 3105, 3105]}, "dispersion_cm-1": {"(ζ, 0, 0)": {"ζ = 0": [0, 0, 0, 91, 103, 133, 141, 143, 160, 205, 265, 281, 413, 421, 426, 429, 942, 944, 1047, 1047, 1053, 1060, 1381, 1384, 1452, 1465, 1467, 1468, 2297, 2302, 3015, 3018, 3103, 3103, 3106, 3107], "ζ = 1/2*": [54, 68, 97, 106, 110, 118, 140, 159, 165, 171, 260, 275, 411, 418, 420, 423, 944, 944, 1052, 1052, 1056, 1064, 1391, 1391, 1439, 1452, 1455, 1462, 2300, 2301, 3018, 3019, 3102, 3104, 3107, 3107], "ζ = 1": [75, 96, 102, 113, 114, 123, 144, 163, 164, 167, 250, 266, 409, 411, 417, 419, 945, 946, 1056, 1057, 1060, 1063, 1402, 1404, 1433, 1433, 1436, 1461, 2299, 2305, 3020, 3022, 3102, 3104, 3105, 3106]}, "(0, ζ, 0)": {"ζ = 0": [0, 0, 0, 91, 103, 133, 141, 144, 162, 182, 265, 281, 413, 422, 426, 428, 942, 944, 1047, 1048, 1052, 1060, 1381, 1385, 1452, 1463, 1465, 1468, 2297, 2306, 3015, 3019, 3103, 3104, 3105, 3106], "ζ = 1/2*": [64, 89, 99, 107, 110, 124, 143, 145, 158, 164, 257, 273, 412, 419, 420, 424, 942, 945, 1050, 1054, 1055, 1063, 1392, 1396, 1442, 1449, 1453, 1461, 2301, 2307, 3018, 3023, 3103, 3105, 3105, 3106], "ζ = 1": [75, 96, 102, 113, 114, 123, 144, 163, 164, 167, 250, 266, 409, 411, 417, 419, 945, 946, 1056, 1057, 1060, 1063, 1402, 1404, 1433, 1433, 1436, 1461, 2299, 2305, 3020, 3022, 3102, 3104, 3105, 3106]}, "(0, 0, ζ)": {"ζ = 0": [0, 0, 0, 91, 104, 133, 143, 160, 162, 167, 265, 281, 414, 421, 426, 428, 942, 944, 1047, 1048, 1052, 1060, 1382, 1384, 1452, 1463, 1467, 1468, 2301, 2302, 3016, 3018, 3103, 3104, 3105, 3106], "ζ = 1/4*": [29, 35, 45, 79, 95, 124, 141, 159, 168, 169, 267, 278, 415, 420, 426, 428, 942, 944, 1047, 1048, 1053, 1058, 1382, 1384, 1454, 1464, 1465, 1467, 2301, 2302, 3016, 3018, 3104, 3104, 3106, 3106], "ζ = 1/2": [56, 56, 65, 65, 92, 92, 152, 152, 172, 172, 273, 273, 418, 418, 427, 427, 943, 943, 1047, 1047, 1056, 1056, 1382, 1382, 1460, 1460, 1465, 1465, 2301, 2301, 3017, 3017, 3104, 3104, 3106, 3106]}}, "density_of_states": {"bin_width_cm-1": 200, "percent_of_modes": [28, 6, 11, 0, 6, 11, 5, 12, 0, 0, 0, 6, 0, 0, 0, 17]}, "mean_frequency_cm-1": 1143, "mean_frequency_by_element_cm-1": {"C": 746, "H": 1621, "N": 505}, "debye_temperature_of_the_mean_frequency_K": 2194, "widest_gap_cm-1": 829, "branch_groups": [{"branches": 10, "range_cm-1": [0, 205], "kinetic_energy_percent": {"C": 50, "N": 39, "H": 11}}, {"branches": 2, "range_cm-1": [250, 281], "kinetic_energy_percent": {"H": 99}}, {"branches": 4, "range_cm-1": [409, 429], "kinetic_energy_percent": {"C": 59, "H": 23, "N": 18}}, {"branches": 2, "range_cm-1": [941, 946], "kinetic_energy_percent": {"C": 57, "N": 28, "H": 15}}, {"branches": 4, "range_cm-1": [1046, 1066], "kinetic_energy_percent": {"H": 67, "C": 33}}, {"branches": 2, "range_cm-1": [1381, 1404], "kinetic_energy_percent": {"H": 81, "C": 19}}, {"branches": 4, "range_cm-1": [1432, 1468], "kinetic_energy_percent": {"H": 97}}, {"branches": 2, "range_cm-1": [2297, 2307], "kinetic_energy_percent": {"C": 62, "N": 38}}, {"branches": 2, "range_cm-1": [3015, 3023], "kinetic_energy_percent": {"H": 97}}, {"branches": 4, "range_cm-1": [3102, 3108], "kinetic_energy_percent": {"H": 91}}], "zero_point_energy_meV_per_atom": 212.7, "vibrational_free_energy_meV_per_atom": {"50 K": 212, "100 K": 211, "200 K": 203, "298 K": 191, "600 K": 133, "1000 K": 19}, "vibrational_entropy_J_per_K_mol_atoms": {"50 K": 1.4, "100 K": 4.6, "200 K": 9.8, "298 K": 13.8, "600 K": 22.9, "1000 K": 31.7}, "isochoric_heat_capacity_J_per_K_mol_atoms": {"50 K": 3.0, "100 K": 6.1, "200 K": 9.1, "298 K": 10.9, "600 K": 15.4, "1000 K": 19.0}, "isochoric_specific_heat_at_298_K_J_per_g_K": 1.59, "mean_on_site_force_constant_N_per_m": {"C": 863, "H": 223, "N": 648}, "rms_displacement_along_one_axis_at_298_K_Å": {"C": 0.173, "H": 0.243, "N": 0.201}, "rms_displacement_along_one_axis_at_0_K_Å": {"C": 0.081, "H": 0.158, "N": 0.091}, "rms_displacement_by_axis_at_298_K_Å": {"C": {"a": 0.175, "b": 0.17, "c": 0.174}, "H": {"a": 0.25, "b": 0.235, "c": 0.243}, "N": {"a": 0.216, "b": 0.19, "c": 0.195}}}, "measured": ["Measured: highest zone-centre phonon 2996 cm⁻¹ (81 K, infrared transmission)."], "ground_state": {"method": "r²SCAN+rVV10", "program": "dft", "energy_above_hull_meV_per_atom": 229, "magnetic_order": "none"}, "notes_on_the_results": {"notes": ["The zone's boundary is listed only where a wave doubles the cell. The softest mode there has 56% of its kinetic energy on C and 37% on N, and moves the atoms mostly along a.", "The displacements are rough, since they rest on long waves that slide layers, chains or molecules past one another.", "The remaining notes are on the crystal's structure and ground state.", "Its volume ends 13% smaller and its cell's a ends 6% shorter than in the measured structure from which it began. The calculation leaves out thermal and zero-point expansion.", "Another structure of this formula, in space group P2_12_12_1, made of separate C₄H₆N₂ molecules, lies 87 meV per atom below the crystal."]}, "run_times": {"this_property": ["r²SCAN+rVV10 single point, 23 runs (12 atoms, 128 k-points): 7 to 11 s each on 4 vCPUs (Intel Xeon), summing to 3.7 min.", "r²SCAN+rVV10 single point, 110 runs: from 4 s (24 atoms, 64 k-points) to 25 s (48 atoms, 32 k-points) on 16 vCPUs, summing to 14 min.", "r²SCAN DFPT permittivity and Born charges with their ground state (12 atoms, 96 k-points, further k-points of its own for the field's response): 9 s on 16 vCPUs (Intel Xeon).", "phonopy, phonon spectrum and thermal properties from given force constants (12 atoms): 2 s on 4 vCPUs (AMD EPYC).", "phonopy, phonon density of states from given force constants (12 atoms): 2 s on 4 vCPUs (AMD EPYC).", "phonopy, phonon dispersion from given force constants (12 atoms): 2 s on 4 vCPUs (AMD EPYC).", "Together these used 4.0 vCPU-hours."]}}